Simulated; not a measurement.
{"formula": "Tl2Cd2UO6", "space_group": "C2/m", "property": "relaxed structure and formation energy", "method": {"name": "r²SCAN", "program": "dft", "known_error": "On compounds of Pa to Cm in our tests, with or without rVV10, it missed over 50 measured formation enthalpies by 0.07 to 0.08 eV per atom and 147 volumes by 2.2% on average. Its competing phases and elements may have used any of our builds. Put on one zero, their energies agreed within 0.13 meV per atom in nine of ten, but about one magnetic run in fifty ended in another state."}, "notes": ["A learned potential took the relaxation's first steps, and DFT finished it. No distortion of lower symmetry was looked for, except any that an order of spins or orbitals brings, so the crystal may be unstable against one.", "The values with spin–orbit coupling rest on a further run, with no atom moved. All the others leave it out. With Pa to Cm we haven't tested the coupling's effect on the formation energy against measurement, and it can differ much between functionals and between programs.", "The hull is built from a list of measured and predicted phases of these elements, in the same method. Most of those were relaxed by a learned potential and then loosely by DFT, which in a few left the potential's cell as it was.", "In our tests the cohesive energies of Th to Cm missed by up to 1 eV per atom.", "Without spin–orbit coupling, which lowers free atoms of Tl, Pb, Bi and Po, the cohesive energy is too high.", "A label such as O1 counts that element's sites, in the structure's order.", "The formation energy is relative to hcp Tl, hcp Cd, α-U and O₂ molecules.", "Our list of phases has no other structure of this formula, so none was compared.", "Uranium has no stable isotope, so this crystal is radioactive.", "Where empty 5f levels set the gap, that in r²SCAN can be far narrower than a hybrid functional's, and we haven't tested it against measurement.", "With spin–orbit coupling a gap in r²SCAN is usually too narrow, so it needn't be nearer the real one than the gap without."], "values": {"formation_energy_eV_per_atom": -1.815, "energy_above_hull_meV_per_atom": 87, "cohesive_energy_eV_per_atom": 4.43, "band_gap_eV": 1.53, "gap_is_direct": true, "least_direct_gap_eV": 1.53, "density_g_per_cm3": 8.37, "volume_Å3_per_atom": 17.45, "magnetic_order": "none", "formation_energy_with_spin_orbit_eV_per_atom": -1.807, "band_gap_with_spin_orbit_eV": 1.4, "least_direct_gap_with_spin_orbit_eV": 1.42, "dimensions_of_bonding": 3, "is_polar": false, "nearest_neighbours_Å": {"U–O": 2.09, "Cd–O": 2.33, "Tl–O": 2.8}, "neighbours": {"Tl": "6 O (2 at 2.80, 2 at 2.89 and 2 at 2.90 Å) and 3 Tl (2 at 3.31 and 1 at 3.51 Å)", "Cd": "6 O (4 at 2.33 and 2 at 2.39 Å) [CdO₆ octahedron, angles 76 to 100°]", "U": "6 O (4 at 2.09 and 2 at 2.13 Å) [UO₆ octahedron, angles 86 to 94°]", "O1": "1 U at 2.13 Å, 2 Cd at 2.33 Å and 2 Tl at 2.80 Å", "O2": "1 U at 2.09 Å, 2 Cd at 2.33 and 2.39 Å and 2 Tl at 2.89 and 2.90 Å"}, "shortest_distances_of_other_pairs_Å": {"Cd–Cd": 3.28, "Cd–U": 3.37, "Tl–Cd": 3.74, "Tl–U": 3.85}, "lowest_mixture_of_other_formulas": [{"formula": "Tl4CdU3O12", "space_group": "Im-3m", "share_of_atoms": 0.455, "formation_energy_eV_per_atom": -2.397, "structure_is_from": "Alexandria"}, {"formula": "CdO", "space_group": "Fm-3m", "share_of_atoms": 0.318, "formation_energy_eV_per_atom": -1.257, "structure_is_from": "the Materials Project"}, {"formula": "Tl4UO5", "space_group": "I4/m", "share_of_atoms": 0.227, "formation_energy_eV_per_atom": -1.818, "structure_is_by_analogy": true}], "energy_above_that_mixture_meV_per_atom": 87}, "structure": {"cell": {"a": 5.901, "b": 10.017, "c": 6.861, "beta": 108.79}, "sites": [["Tl", "4g", 0, 0.1752, 0], ["Cd", "4h", 0, 0.3365, 0.5], ["U", "2c", 0, 0, 0.5], ["O", "4i", 0.2343, 0, 0.3202], ["O", "8j", 0.2111, 0.1528, 0.6756]], "relaxed_in": "r²SCAN", "before_relaxation": {"source": "a calculated one from the Alexandria database", "space_group": "C2/m", "cell": {"a": 5.987, "b": 10.1, "c": 6.954, "beta": 108.86}, "sites": [["Tl", "4g", 0, 0.1748, 0], ["Cd", "4h", 0, 0.3365, 0.5], ["U", "2c", 0, 0, 0.5], ["O", "4i", 0.2323, 0, 0.3204], ["O", "8j", 0.2094, 0.1515, 0.677]]}}, "notes_on_the_results": {"notes": ["Through its 6 O, Tl shares edges with 3 Tl, 4 Cd and 2 U, and corners with 4 Cd and 2 U. Through its 6 O, Cd shares edges with 4 Tl, 3 Cd and 3 U, and corners with 4 Tl. Through its 6 O, U shares edges with 4 Tl and 6 Cd, and corners with 4 Tl.", "No moments survive from a start with parallel spins.", "The band gap is direct, at Γ. The conduction bands are as low at the zone-boundary point k = (0, 0, 0.5), to within 0.01 eV. Here k is in the reciprocal axes of the conventional cell."]}, "run_times": {"relaxation_and_ground_state": ["The learned potential PET-OMat, first guess at the structure, which DFT may not use (11 atoms): 9 s on 4 vCPUs (AMD EPYC).", "r²SCAN single point, 3 runs (11 atoms): from 10 s (32 k-points) to 29 s (192 k-points) on 4 vCPUs (Intel Xeon), summing to 60 s.", "r²SCAN relaxation (11 atoms, 48 k-points, 6 steps): 47 s on 4 vCPUs (Intel Xeon).", "r²SCAN single point with band energies (11 atoms, 48 k-points, bands at 119 k-points): 12 s on 16 vCPUs (Intel Xeon).", "r²SCAN single point with band energies (11 atoms, 48 k-points, bands at 21 k-points): 16 s on 4 vCPUs (Intel Xeon).", "r²SCAN+SOC single point with band energies, 2 runs (11 atoms, 32 k-points): 9 s (bands at 10 k-points) and 13 s (with a search for the band edges over many further k-points) on 16 vCPUs (Intel Xeon).", "Together these used 18 vCPU-minutes."]}}